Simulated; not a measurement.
{"formula": "Ag3InTiTe4", "space_group": "P-43m", "property": "electric field gradients and quadrupole couplings", "method": {"name": "r²SCAN+rVV10", "program": "dft", "known_error": "In our tests on 74 crystals, 83 quadrupole couplings of various elements lay typically 10% from the measured ones, and within 25% four times in five, though small ones can be far off."}, "notes": ["The gradients are for atoms at rest. Vzz is the tensor's principal value of largest size.", "Spin–orbit coupling is left out, which can move the gradients at and beside In and Te. In our tests it moved some heavy elements' by next to nothing, and Bi's in Bi₂Se₃ by over half.", "The remaining notes are on the crystal's structure and ground state.", "r²SCAN+rVV10 puts Cu's and Ag's filled d levels too high, so such a compound's gap is typically 0.6 to 1.1 eV too narrow, and can close.", "With spin–orbit coupling a gap in r²SCAN+rVV10 is usually too narrow, so it needn't be nearer the real one than the gap without."], "values": {"sites": {"Ag": {"Vzz_1e21_V_per_m2": -2.69, "asymmetry": 0.0, "Vzz_axis": "along ⟨100⟩"}, "In": {"Vzz_1e21_V_per_m2": 0.0}, "Ti": {"Vzz_1e21_V_per_m2": 0.0}, "Te": {"Vzz_1e21_V_per_m2": -1.51, "asymmetry": 0.0}}}, "structure": {"cell": {"a": 6.628}, "sites": [["Ag", "3c", 0, 0.5, 0.5], ["In", "1a", 0, 0, 0], ["Ti", "1b", 0.5, 0.5, 0.5], ["Te", "4e", 0.2698, 0.2698, 0.2698]], "relaxed_in": "r²SCAN+rVV10", "starting_structure": "a calculated one from the Open Quantum Materials Database"}, "ground_state": {"method": "r²SCAN+rVV10", "program": "dft", "energy_above_hull_meV_per_atom": 150, "magnetic_order": "none"}, "notes_on_the_results": {"notes": ["Among the atoms of Ag, Vzz lies along 3 different directions.", "By Löwdin's projections, Ag's d orbitals hold 9.88 electrons, and dxy + dx²−y² − (dxz + dyz)/2 − dz² is +0.02, with z along the axis of Vzz. These counts move charge from anions to cations, so they compare only between sites with like neighbours, and to about 0.03 electron. A positive imbalance makes Vzz more positive, but uneven p orbitals, which aren't counted, often outweigh it."]}, "run_times": {"this_property": ["r²SCAN+rVV10 single point with electric field gradients (9 atoms, 128 k-points): 20 s on 4 vCPUs (AMD EPYC).", "r²SCAN+rVV10 single point (9 atoms, 128 k-points): 30 s on 4 vCPUs (AMD EPYC).", "Together these used 3.3 vCPU-minutes."]}}